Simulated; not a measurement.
{"formula": "Mg6Cu2Al", "space_group": "Immm", "property": "electric field gradients and quadrupole couplings", "method": {"name": "r²SCAN", "program": "dft", "known_error": "In our tests on 74 crystals, 83 quadrupole couplings of various elements lay typically 10% from the measured ones, and within 25% four times in five, though small ones can be far off."}, "notes": ["The gradients are for atoms at rest. Vzz is the tensor's principal value of largest size. A coupling is the size of eQVzz/h, for the isotope's tabulated quadrupole moment Q (Stone, IAEA, INDC(NDS)-0833, 2021). A site's number counts its element's sites in the structure's order."], "caution": "Some of these results are doubtful; see the notes after them.", "values": {"sites": {"Mg1": {"Vzz_1e21_V_per_m2": -0.43, "asymmetry": 0.1, "isotope": "25Mg", "quadrupole_coupling_size_MHz": 2.09, "highest_NQR_line_MHz": 0.626}, "Mg2": {"Vzz_1e21_V_per_m2": 1.35, "asymmetry": 0.07, "isotope": "25Mg", "quadrupole_coupling_size_MHz": 6.5, "highest_NQR_line_MHz": 1.95}, "Mg3": {"Vzz_1e21_V_per_m2": -1.8, "asymmetry": 0.33, "isotope": "25Mg", "quadrupole_coupling_size_MHz": 8.68, "highest_NQR_line_MHz": 2.55}, "Cu1": {"Vzz_1e21_V_per_m2": 2.28, "asymmetry": 0.3, "Vzz_axis": "along c", "isotope": "63Cu", "quadrupole_coupling_size_MHz": 12.1, "highest_NQR_line_MHz": 6.15}, "Cu2": {"Vzz_1e21_V_per_m2": -1.79, "asymmetry": 0.43, "Vzz_axis": "along c (towards a neighbouring Cu)", "isotope": "63Cu", "quadrupole_coupling_size_MHz": 9.51, "highest_NQR_line_MHz": 4.9}, "Al1": {"Vzz_1e21_V_per_m2": 1.47, "asymmetry": 1.0, "isotope": "27Al", "quadrupole_coupling_size_MHz": 5.22, "highest_NQR_line_MHz": 1.38}, "Al2": {"Vzz_1e21_V_per_m2": -0.85, "asymmetry": 0.63, "isotope": "27Al", "quadrupole_coupling_size_MHz": 3.02, "highest_NQR_line_MHz": 0.849}}}, "structure": {"cell": {"a": 8.14, "b": 8.713, "c": 9.658}, "sites": [["Mg", "8l", 0, 0.193, 0.1661], ["Mg", "8m", 0.3033, 0, 0.2498], ["Mg", "8n", 0.3122, 0.2887, 0], ["Cu", "4e", 0.1788, 0, 0], ["Cu", "4i", 0, 0, 0.3749], ["Al", "2b", 0, 0.5, 0.5], ["Al", "2d", 0.5, 0, 0.5]], "relaxed_in": "r²SCAN", "starting_structure": "a calculated one from the Alexandria database"}, "ground_state": {"method": "r²SCAN", "program": "dft", "energy_above_hull_meV_per_atom": 82, "magnetic_order": "none"}, "notes_on_the_results": {"notes": ["At Cu1, a coarser mesh of k-points changes the gradient by 6%.", "At Cu2, a coarser mesh of k-points changes the gradient by 10%.", "By Löwdin's projections, Cu1's d orbitals hold 9.84 electrons, and dxy + dx²−y² − (dxz + dyz)/2 − dz² is −0.02, with z along the axis of Vzz; Cu2's d orbitals hold 9.87 electrons, and dxy + dx²−y² − (dxz + dyz)/2 − dz² is +0.01, with z along the axis of Vzz. These counts move charge from anions to cations, so they compare only between sites with like neighbours, and to about 0.03 electron. A positive imbalance makes Vzz more positive, but uneven p orbitals, which aren't counted, often outweigh it.", "At Mg1, Mg2, Mg3, Al1 and Al2, a coarser mesh of k-points may change the gradient by up to a quarter, or by 0.04 × 10²¹ V/m² where it is small.", "Where the asymmetry is near 1, Vzz's sign and axis say little."]}, "run_times": {"this_property": ["r²SCAN single point with electric field gradients, 2 runs (18 atoms): 11 s (288 k-points) and 21 s (576 k-points) on 16 vCPUs (AMD EPYC).", "r²SCAN single point (18 atoms, 288 k-points): 20 s on 16 vCPUs (AMD EPYC).", "Together these used 14 vCPU-minutes."]}}